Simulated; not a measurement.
{"material": "amorphous As₂₃Se₇₇", "nominal_atomic_percent": {"As": 23.0, "Se": 77.0}, "how_its_cells_were_made": "A learned potential (a NEP) cooled 6 melts of about 100 atoms (starting temperature 1200 K) at 0.7 K/ps, under 0.3 GPa, and another, PET-MAD, annealed them. VASP, in r²SCAN+rVV10 without spin, then relaxed each glass's atoms and volume at 0 K. The melts were cooled under a load, which was chosen to bring six trial glasses near their measured densities. So fast a quench leaves more disorder than a real glass has, and the composition may really crystallise or unmix.", "cell": "Number 6 of 6. One cell's values scatter about the glass's.", "atoms_in_the_cell": {"As": 24, "Se": 79}, "structure": {"method": "A learned potential's quench, last relaxed in r²SCAN+rVV10 by our DFT code.", "cubic_cell_side_angstrom": 14.522, "positions_angstrom": {"As": [[7.96, 11.55, 2.66], [12.69, 11.14, 12.16], [8.62, 7.98, 6.59], [1.75, 10.39, 8.7], [2.84, 12.71, 3.42], [10.03, 12.63, 10.85], [2.66, 14.49, 12.29], [3.21, 7.64, 7.34], [4.49, 10.62, 5.6], [3.24, 7.81, 11.98], [10.79, 5.11, 7.13], [10.2, 8.69, 1.74], [6.84, 10.34, 11.36], [8.92, 2.33, 2.21], [11.7, 3.65, 0.87], [14.04, 11.25, 3.16], [13.44, 0.78, 10.85], [9.4, 8.55, 9.88], [0.65, 2.41, 7.05], [9.99, 1.24, 12.49], [2.68, 9.97, 1.21], [2.65, 4.54, 11.38], [1.72, 10.77, 12.27], [6.23, 13.7, 10.73]], "Se": [[3.51, 3.42, 13.35], [1.89, 4.05, 4.3], [5.35, 3.14, 8.71], [0.96, 8.63, 7.27], [4.42, 1.64, 12.14], [9.17, 9.92, 11.88], [10.26, 0.52, 10.18], [7.72, 9.03, 4.6], [6.89, 10.71, 6.01], [10.76, 3.44, 12.03], [6.19, 14.36, 4.66], [0.42, 0.24, 3.3], [7.63, 1.76, 12.71], [0.55, 7.58, 3.1], [9.0, 1.9, 4.63], [7.57, 2.74, 8.69], [5.31, 1.74, 3.49], [4.01, 9.47, 8.73], [11.23, 1.83, 5.3], [12.2, 3.97, 5.52], [7.27, 3.95, 12.01], [4.39, 6.08, 10.72], [10.05, 12.56, 3.33], [7.26, 12.8, 12.67], [12.45, 9.2, 0.96], [5.68, 14.03, 0.34], [9.8, 13.22, 5.58], [0.56, 9.46, 10.59], [13.32, 5.74, 9.59], [4.8, 7.93, 13.83], [4.71, 11.13, 3.24], [0.09, 12.55, 12.6], [9.08, 10.59, 0.73], [6.77, 11.75, 9.4], [0.07, 13.06, 8.17], [10.2, 7.26, 14.31], [4.11, 8.31, 5.2], [0.63, 3.09, 1.05], [12.59, 9.76, 4.41], [9.89, 4.55, 2.16], [12.46, 6.76, 7.68], [7.71, 0.38, 8.02], [4.92, 3.89, 6.34], [9.95, 6.44, 5.3], [13.09, 13.45, 3.76], [13.13, 1.9, 8.58], [7.87, 7.11, 13.86], [7.03, 8.26, 9.82], [12.44, 10.65, 6.57], [1.5, 4.45, 7.95], [12.8, 14.38, 7.38], [1.05, 9.25, 14.03], [7.6, 13.76, 1.63], [1.21, 1.53, 11.12], [10.96, 1.39, 1.38], [13.5, 3.92, 2.51], [3.77, 13.07, 10.67], [13.06, 2.72, 12.2], [9.88, 6.36, 10.8], [10.16, 11.21, 6.77], [0.94, 5.52, 5.88], [1.76, 13.7, 6.64], [7.02, 4.98, 14.16], [3.52, 5.39, 3.29], [0.11, 0.81, 0.97], [12.07, 11.59, 9.89], [12.11, 6.83, 11.32], [11.18, 12.83, 12.98], [1.55, 6.22, 12.71], [4.07, 0.61, 1.89], [2.52, 1.16, 7.73], [6.91, 6.52, 7.41], [2.19, 6.5, 1.71], [2.07, 12.31, 1.17], [4.59, 10.23, 14.26], [6.97, 4.72, 5.78], [5.69, 14.45, 6.96], [13.21, 7.06, 1.72], [1.34, 11.19, 4.7]]}}, "density": {"method": "The volume that VASP's r²SCAN+rVV10 gave after the learned potential's quench.", "known_error": "It was about 4% under the measured density in 32 chalcogenide glasses and films.", "g_per_cm3": 4.36}, "thermal_conductivity": {"method": "Calculated by the harmonic theory of Allen and Feldman, in r²SCAN+rVV10 without spin, by our plane-wave PAW DFT code. That relaxed the cell's atoms again at its volume, to 0.003 eV/Å, and found its force constants by perturbation theory, at 300 eV and Γ. They were interpolated to 4×4×4 wavevectors, with the long-ranged forces of the Born charges. A mode's diffusivity sums its couplings to the others by the heat flux, and we gave that sum's delta function a Gaussian's standard deviation of 0.35 meV, which is four spacings of the lower half of the modes. The modes have Bose–Einstein statistics, and the structure is frozen at every temperature. Anharmonicity, the long free paths of sound waves, any electrons' heat and a film's interfaces are left out.", "known_error": "It usually reads low, and it failed its check on changes. For about 35 chalcogenide glasses and films at room temperature, it gave a median of about 0.75 of the measured value, and 0.6 to 1.15 for eight in ten. Most bulk selenides read about 0.7, as did Ge₂Sb₂Te₅, the best-measured film, while one laboratory's films and two Te-rich glasses mostly read high. It followed the changes among bulk Ge–Ga–Se glasses, but among like tellurides it did worse than assuming none. Other temperatures are unchecked, and many such glasses soften or crystallise below 600 K.", "at_300_k_w_per_m_k": 0.141, "along_x_y_and_z_at_300_k_w_per_m_k": [0.148, 0.149, 0.127], "by_temperature_w_per_m_k": {"100 K": 0.128, "150 K": 0.136, "200 K": 0.139, "250 K": 0.14, "300 K": 0.141, "400 K": 0.142, "500 K": 0.143, "600 K": 0.143}}, "dielectric_response": {"method": "Perturbation theory in r²SCAN+rVV10 by our DFT code, on one shifted k-point, with the ions' part from the harmonic modes at Γ. One soft mode can dominate that part in a cell.", "known_error": "These weren't checked against measurements, and defect levels in a quenched cell's gap can inflate them. In 99 chalcogenide cells the electronic constant was a median 6% above that of a method in VASP, and the static one 9%. In this cell, the program warned that the k-points may be too few for this response.", "electronic_dielectric_constant": 8.13, "static_dielectric_constant": 11.9, "mean_born_charges_e": {"As": 1.88, "Se": -0.57}}, "run_times": ["r²SCAN+rVV10 relaxation, perturbation theory with a field and Allen–Feldman sums in our DFT code (103 atoms): 1,334 s on 16 vCPUs (AMD EPYC)."]}